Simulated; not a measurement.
{"formula": "ZrIn3", "space_group": "I4/mmm", "property": "Seebeck coefficient against doping and temperature", "of": {"carriers": "electrons"}, "method": {"name": "Boltzmann equation at a constant relaxation time, on HSE06's bands with spin–orbit coupling, as our own script fitted them to its levels and r²SCAN's", "program": "The DFT code and BoltzTraP2 26.3.1", "known_error": "In our tests on five undoped semimetals at 300 K, it had the wrong sign in two, and missed the measured coefficients by 8 to 79 μV/K, while it gave another, Fe₂VAl, a false gap of about 1 eV. In later tests with the DFT code on ScAs and WSi₂, whose bands overlap by over 1 eV, it had the right signs, and missed their small coefficients by up to 7 μV/K. Our only test on a doped crystal whose bands overlap by over 0.1 eV in r²SCAN was Cu₃SbSe₄, which is really a semiconductor, and there it missed measured coefficients by up to 370 μV/K."}, "notes": ["Each mass is that of one parabolic band with as many electrons and the same conductivity or Seebeck coefficient. Those are of the electrons alone, and count the undoped crystal's own among them. The Seebeck mass is null where no such band was found.", "The values without an axis are for grains of all orientations side by side.", "While one sign of carrier conducts, the coefficient depends on how the relaxation time changes with energy, and not on its length. The second set of values has scattering in proportion to the density of states, which in doped crystals missed measurements by more, nearly always falling short, and sometimes had the wrong sign. Among undoped semimetals it had the measured sign in CoSi, NbP, NbAs, TaAs and ScAs, but on r²SCAN's bands not in Fe₂VAl.", "Doping only moves the Fermi level in the static crystal's bands, which is crude at 10²¹ per cm³. Phonon drag and polarons are left out, and whether the crystal can be so doped or so heated isn't calculated."], "caution": "Some of these results are doubtful; see the notes after them.", "structure": {"cell": {"a": 4.321, "c": 19.09}, "sites": [["Zr", "4e", 0, 0, 0.1191], ["In", "4c", 0, 0.5, 0], ["In", "4d", 0, 0.5, 0.25], ["In", "4e", 0, 0, 0.3764]], "relaxed_in": "r²SCAN", "starting_structure": "a calculated one from the Materials Project"}, "values": {"seebeck_coefficient_microvolt_per_K": null}, "ground_state": {"method": "r²SCAN", "program": "dft", "energy_above_hull_meV_per_atom": 0, "magnetic_order": "none"}, "notes_on_the_results": {"notes": ["The interpolation misses further points by about 19 meV, which is more than our check allows. So the figures are only a guide, and aren't counted as this crystal's values.", "The bands are r²SCAN's, corrected by a fit to HSE06's own levels at 38 k-points. Near the edges the fit misses a point that is left out of it by about 7 meV, on average.", "The bands have an overlap of 2.39 eV, against an overlap of 2.11 eV in r²SCAN with spin–orbit coupling. A narrow gap or an overlap can change much with the method, and these results with it.", "Within 0.3 eV of their bottom, the conduction bands have minima at the zone-boundary point k = (0.5, 0.5, 0.5) (2 valleys) and at a point near k = (0.35, 0.33, 0.01) (4 valleys, 0.02 eV higher). Here k is in the reciprocal axes of the conventional cell. Valleys with a barrier of under 15 meV between them count as one.", "BoltzTraP2 interpolated the bands from 707 k-points that symmetry leaves distinct, and misses further points in and around the overlap by about 19 meV.", "If the real crystal has a gap, even HSE06 may leave it too narrow or closed, since the structure was relaxed without one, which can move the bonds that set it.", "The undoped crystal's own electrons and holes change the coefficient by 10 μV/K or more up to 10²¹ per cm³ at 300 K, up to 10²¹ at 600 K and up to 10²¹ at 900 K, and the second set's often at heavier doping and lower temperature too. Those values, of which some even have their sign reversed, hang on the overlap, and on giving electrons and holes the same relaxation time.", "The undoped values hang on the overlap, and the coefficient above all on the assumption that electrons and holes have the same relaxation time.", "No doping that was calculated gives the coefficient the carriers' own sign, so they have no power factor."]}, "run_times": {"this_property": ["r²SCAN+SOC single point with band energies, 10 runs (8 atoms, 400 k-points): from 10 s (bands at 6 k-points) to 30 s (bands at 132 k-points) on 16 vCPUs (AMD EPYC), summing to 3.6 min.", "Gaussian-process model of a hybrid's correction to the bands, 3 runs: 1 s each on 4 vCPUs (AMD EPYC), summing to 3 s.", "HSE06+SOC single point with band energies, 2 runs (8 atoms, 25 k-points, light settings): 52 s (bands at 18 k-points) and 52 s (bands at 14 k-points) on 16 vCPUs (AMD EPYC).", "BoltzTraP2, band interpolation and Boltzmann transport (8 atoms, 17 bands, 707 irreducible k-points): 27 s on 4 vCPUs (AMD EPYC).", "BoltzTraP2, band interpolation and search for valleys (8 atoms, 17 bands, 707 irreducible k-points): 13 s on 4 vCPUs (AMD EPYC).", "Together these used 89 vCPU-minutes."]}}